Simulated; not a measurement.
{"material": "Bi(0001) on Si-ended Ti₃SiC₂(0001) (312 MAX structure)", "family": "metal films on conducting carbides and nitrides", "design": {"metal": "Bi(0001)", "substrate": "Ti3SiC2(0001):Si"}, "interface": "Bi(0001) on Si-ended Ti₃SiC₂(0001) (312 MAX structure)", "metal_structure": "α-arsenic", "model": "A clean film on a clean face, at 0 K. It is strained to a common cell with at least six of its atoms to a layer, and never to a smaller one or a multiple of that, even where the two lattices match, so it usually meets the face at many different sites. The work of adhesion is the work to part them, or twice the metal's surface energy if that is less. The contact angle follows from it by the Young–Dupré equation.", "method": "r²SCAN+rVV10 with PAW at 450 eV, in the DFT code. The learned potential PET-MAD searched for the face's reconstruction and the film's placing, and DFT relaxed the lowest that it found, with the ceramic's lower half held and the film's outer layers rigid. There is no dipole correction. Each material's crystal and surface energy, and an insulator's band edges, were calculated once beforehand, and aren't among this design's timed runs.", "check_against_measurements": {"summary": "The work of adhesion was compared with published wetting, mostly read at second hand (Samsonov 1980, Xiao 1996, Nicholas 1998, Frage 2002, and others). Nearly all is of liquid drops, whose works were divided by 0.78, the median ratio of the liquids' measured tensions to the calculated surface energies. Only six pairs on these crystals were scored, too few for a verdict. Changes between Ag, Cu, Co and Ni on TiN were 0.89 J/m² off, against 1.68 for predicting none. The one change of substrate was 2.7 J/m² off, against a single doubtful angle for Co on ZrN, so the least change is supported only for a change of metal. On TiN and TiC, Ag, Cu, Co and Sn came out 0.5 to 1.2 J/m² too high. Pairs that reacted in the laboratory or were disputed were left out, though some are allowed here, such as Co on TiC. The angle was not scored, and the height is unchecked. Those six are all on the rock salt structure. Two that were found later, Cu on Mo₂C and Ag on Ti₂SnC, were missed by 0.1 and 0.2 J/m². The second was calculated to wet fully, so its value is just twice silver's surface energy. The other structures are unchecked, as are films of Sb, Bi and compounds.", "properties": {"work of adhesion": {"bar": "missed, with an error in a change of 1.30 J/m² where at most 0.45 was allowed, on 4 independent changes where 8 were needed", "least_change_taken_as_resolved": "1.5 J/m²"}}}, "warnings": ["This face's ending names its highest atoms, or an ionic crystal's highest cation, which needn't make up its whole outer plane.", "There is no spin–orbit coupling, which weakens the bonds of metallic bismuth, and lowers the conduction edge of a compound of lead or bismuth."], "work_of_adhesion_J_per_m2": 0.62, "work_to_part_J_per_m2": 0.88, "work_to_part_before_sides_relax_J_per_m2": 1.6, "work_to_part_by_PET_MAD_J_per_m2": 1.02, "given_back_as_sides_relax_J_per_m2": {"film": 0.52, "ceramic": 0.2}, "contact_angle_degrees": 0, "metal_surface_energy_J_per_m2": 0.31, "ceramic_surface_energy_mean_of_both_faces_J_per_m2": 3.21, "first_layer_above_highest_ceramic_atom_angstrom": 2.24, "first_layer_to_nearest_ceramic_atom": {"Bi–Ti": {"least_angstrom": 3.56, "mean_angstrom": 4.47, "film_atoms": 7, "film_atoms_near_the_least": 2, "near_means_within_angstrom": 0.35}, "Bi–C": {"least_angstrom": 4.95, "mean_angstrom": 5.66, "film_atoms": 7, "film_atoms_near_the_least": 2, "near_means_within_angstrom": 0.35}, "Bi–Si": {"least_angstrom": 2.75, "mean_angstrom": 2.8, "film_atoms": 7, "film_atoms_near_the_least": 7, "near_means_within_angstrom": 0.35}}, "in_the_top_angstrom_of_a_cell_of_the_bare_face": "1 Si", "area_angstrom2": 121.8, "film_principal_strains": [0.0488, -0.0629], "angle_as_laid_between_film_shortest_in_plane_bond_and_face_shortest_repeat_degrees": 9.8, "k_mesh": [3, 2, 1], "crystals": ["Ti₃SiC₂ is indexed in P63/mmc, with a = 3.062 Å, c = 17.650 Å, as DFT relaxed it. It started from the Crystallography Open Database's entry 9009647, which PET-MAD relaxed first.", "Bi is indexed in R-3m, with a = 4.521 Å, c = 12.034 Å, as DFT relaxed it. It started from the Crystallography Open Database's entry 9009658, which PET-MAD relaxed first."], "structure_relaxed_by_PET_MAD": {"cell_angstrom": [[-7.654, 2.651, 0.0], [-7.654, -13.257, 0.0], [0.0, 0.0, 39.056]], "elements": ["Ti", "Ti", "Ti", "Ti", "Ti", "Ti", "Ti", "Ti", "Ti", "Ti", "Ti", "Ti", "Ti", "Ti", "Ti", "C", "C", "C", "C", "C", "C", "C", "C", "C", "C", "C", "C", "C", "C", "C", "Ti", "Ti", "Ti", "Ti", "Ti", "Ti", "Ti", "Ti", "Ti", "Ti", "Ti", "Ti", "Ti", "Ti", "Ti", "C", "C", "C", "C", "C", "C", "C", "C", "C", "C", "C", "C", "C", "C", "C", "Ti", "Ti", "Ti", "Ti", "Ti", "Ti", "Ti", "Ti", "Ti", "Ti", "Ti", "Ti", "Ti", "Ti", "Ti", "Si", "Si", "Si", "Si", "Si", "Si", "Si", "Si", "Si", "Si", "Si", "Si", "Si", "Si", "Si", "Ti", "Ti", "Ti", "Ti", "Ti", "Ti", "Ti", "Ti", "Ti", "Ti", "Ti", "Ti", "Ti", "Ti", "Ti", "C", "C", "C", "C", "C", "C", "C", "C", "C", "C", "C", "C", "C", "C", "C", "Ti", "Ti", "Ti", "Ti", "Ti", "Ti", "Ti", "Ti", "Ti", "Ti", "Ti", "Ti", "Ti", "Ti", "Ti", "C", "C", "C", "C", "C", "C", "C", "C", "C", "C", "C", "C", "C", "C", "C", "Ti", "Ti", "Ti", "Ti", "Ti", "Ti", "Ti", "Ti", "Ti", "Ti", "Ti", "Ti", "Ti", "Ti", "Ti", "Si", "Si", "Si", "Si", "Si", "Si", "Si", "Si", "Si", "Si", "Si", "Si", "Si", "Si", "Si", "Bi", "Bi", "Bi", "Bi", "Bi", "Bi", "Bi", "Bi", "Bi", "Bi", "Bi", "Bi", "Bi", "Bi", "Bi", "Bi", "Bi", "Bi", "Bi", "Bi", "Bi", "Bi", "Bi", "Bi", "Bi", "Bi", "Bi", "Bi", "Bi", "Bi", "Bi", "Bi", "Bi", "Bi", "Bi", "Bi", "Bi", "Bi", "Bi", "Bi", "Bi", "Bi"], "positions_angstrom": [[-9.184, -8.837, 5.5], [-12.245, -8.837, 5.5], [-7.653, -11.488, 5.5], [-7.653, -6.186, 5.5], [-10.714, -6.186, 5.5], [-6.122, -8.837, 5.5], [-6.122, -3.534, 5.5], [-9.184, -3.534, 5.5], [-4.591, -6.186, 5.5], [-4.591, -0.883, 5.5], [-7.653, -0.883, 5.5], [-3.06, -3.534, 5.5], [-10.714, -11.488, 5.5], [-6.122, 1.769, 5.5], [-1.53, -0.883, 5.5], [-7.653, -9.721, 6.531], [-10.714, -9.721, 6.531], [-13.776, -9.721, 6.531], [-6.122, -7.069, 6.531], [-9.184, -7.069, 6.531], [-12.245, -7.069, 6.531], [-4.591, -4.418, 6.531], [-7.653, -4.418, 6.531], [-10.714, -4.418, 6.531], [-3.061, -1.767, 6.531], [-6.122, -1.767, 6.531], [-9.184, -1.767, 6.531], [-9.184, -12.372, 6.531], [-4.591, 0.885, 6.531], [-7.653, 0.885, 6.531], [-13.776, -7.953, 7.865], [-9.184, -10.605, 7.865], [-12.245, -10.605, 7.865], [-12.245, -5.302, 7.865], [-7.653, -7.953, 7.865], [-10.715, -7.953, 7.865], [-10.715, -2.651, 7.865], [-6.122, -5.302, 7.865], [-9.184, -5.302, 7.865], [-9.184, 0.001, 7.865], [-4.592, -2.651, 7.865], [-7.653, -2.651, 7.865], [-15.307, -10.605, 7.865], [-3.061, 0.001, 7.865], [-6.122, 0.001, 7.865], [-9.184, -8.837, 9.128], [-12.246, -8.837, 9.128], [-7.653, -11.488, 9.128], [-7.653, -6.186, 9.128], [-10.715, -6.186, 9.128], [-6.123, -8.837, 9.128], [-6.123, -3.534, 9.128], [-9.184, -3.534, 9.128], [-4.592, -6.186, 9.128], [-4.592, -0.883, 9.128], [-7.653, -0.883, 9.128], [-3.061, -3.534, 9.128], [-10.715, -11.488, 9.128], [-6.123, 1.768, 9.128], [-1.53, -0.883, 9.128], [-7.654, -9.721, 10.231], [-10.715, -9.721, 10.231], [-13.777, -9.721, 10.231], [-6.123, -7.07, 10.231], [-9.184, -7.07, 10.231], [-12.246, -7.07, 10.231], [-4.592, -4.418, 10.231], [-7.654, -4.418, 10.231], [-10.715, -4.418, 10.231], [-3.061, -1.767, 10.231], [-6.123, -1.767, 10.231], [-9.184, -1.767, 10.231], [-9.184, -12.372, 10.231], [-4.592, 0.884, 10.231], [-7.654, 0.884, 10.231], [-6.123, -10.605, 12.272], [-9.185, -10.605, 12.272], [-12.246, -10.605, 12.272], [-4.592, -7.954, 12.272], [-7.654, -7.954, 12.272], [-10.715, -7.954, 12.272], [-3.062, -5.303, 12.272], [-6.123, -5.303, 12.272], [-9.185, -5.303, 12.272], [-1.531, -2.651, 12.272], [-4.592, -2.651, 12.272], [-7.654, -2.651, 12.272], [0.0, 0.0, 12.272], [-3.062, -0.0, 12.272], [-6.123, -0.0, 12.272], [-7.653, -9.723, 14.306], [-10.712, -9.722, 14.312], [-13.772, -9.72, 14.31], [-6.121, -7.069, 14.302], [-9.184, -7.069, 14.304], [-12.244, -7.07, 14.306], [-4.586, -4.418, 14.301], [-7.652, -4.418, 14.299], [-10.714, -4.418, 14.306], [-3.056, -1.759, 14.304], [-6.118, -1.762, 14.299], [-9.182, -1.764, 14.301], [-9.183, -12.369, 14.314], [-4.586, 0.89, 14.313], [-7.648, 0.892, 14.305], [-9.185, -8.843, 15.416], [-12.242, -8.842, 15.418], [-7.654, -11.49, 15.42], [-7.654, -6.185, 15.408], [-10.714, -6.187, 15.414], [-6.117, -8.837, 15.41], [-6.119, -3.536, 15.402], [-9.186, -3.536, 15.407], [-4.587, -6.188, 15.411], [-4.583, -0.878, 15.414], [-7.649, -0.88, 15.405], [-3.057, -3.538, 15.407], [-10.712, -11.488, 15.429], [-6.116, 1.773, 15.422], [-1.527, -0.878, 15.42], [-6.123, -10.608, 16.697], [-9.191, -10.612, 16.744], [-12.23, -10.604, 16.738], [-4.582, -7.94, 16.722], [-7.655, -7.96, 16.683], [-10.716, -7.952, 16.707], [-3.06, -5.317, 16.731], [-6.108, -5.304, 16.695], [-9.194, -5.284, 16.71], [-1.531, -2.645, 16.686], [-4.585, -2.645, 16.683], [-7.662, -2.658, 16.692], [0.005, 0.011, 16.716], [-3.054, 0.016, 16.742], [-6.113, 0.004, 16.7], [-7.673, -9.732, 17.977], [-10.708, -9.733, 18.065], [-13.757, -9.718, 17.996], [-6.09, -7.07, 17.987], [-9.199, -7.063, 17.959], [-12.242, -7.053, 17.978], [-4.58, -4.443, 17.996], [-7.662, -4.404, 17.977], [-10.711, -4.389, 18.087], [-3.063, -1.743, 17.983], [-6.126, -1.765, 17.955], [-9.193, -1.797, 17.992], [-9.185, -12.36, 18.079], [-4.564, 0.879, 18.061], [-7.644, 0.872, 17.968], [-9.182, -8.785, 19.107], [-12.236, -8.788, 19.104], [-7.606, -11.491, 19.138], [-7.644, -6.207, 19.014], [-10.709, -6.168, 19.124], [-6.166, -8.849, 19.059], [-6.103, -3.526, 19.04], [-9.148, -3.536, 19.179], [-4.619, -6.173, 19.198], [-4.63, -0.911, 19.116], [-7.683, -0.906, 19.056], [-3.064, -3.502, 19.045], [-10.721, -11.484, 19.214], [-6.126, 1.747, 19.101], [-1.476, -0.908, 19.111], [-6.033, -10.587, 21.243], [-8.52, -10.162, 21.24], [-12.679, -10.274, 21.187], [-4.796, -8.433, 21.194], [-7.586, -7.886, 21.15], [-10.794, -7.635, 21.315], [-2.888, -4.734, 21.278], [-6.629, -5.046, 21.078], [-8.992, -5.809, 21.2], [-1.552, -2.666, 21.166], [-4.532, -2.703, 21.243], [-7.027, -2.458, 21.219], [-7.398, -13.343, 21.257], [-3.039, -0.694, 21.186], [-6.625, 0.06, 21.198], [-12.533, -3.525, 22.882], [-8.685, -3.549, 23.209], [-12.049, 0.209, 24.11], [-14.407, -8.187, 24.036], [-17.592, -5.278, 23.9], [-15.35, -12.344, 23.732], [-18.34, -8.984, 22.73], [-14.008, -5.394, 25.237], [-10.884, -5.377, 25.304], [-14.081, -1.652, 25.37], [-16.616, -9.949, 25.477], [-12.065, -9.389, 25.566], [-9.531, -1.195, 25.251], [-20.148, -9.846, 25.188], [-16.258, -3.558, 27.932], [-11.885, -2.801, 27.932], [-7.511, -2.043, 27.932], [-17.352, -7.725, 27.932], [-12.978, -6.967, 27.932], [-18.445, -11.891, 27.932], [-14.072, -11.134, 27.932], [-13.707, -4.442, 29.545], [-9.334, -3.685, 29.545], [-12.614, -0.276, 29.545], [-14.8, -8.609, 29.545], [-18.081, -5.2, 29.545], [-15.894, -12.775, 29.545], [-19.174, -9.366, 29.545], [-15.529, -6.084, 31.944], [-11.156, -5.326, 31.944], [-14.436, -1.917, 31.944], [-16.623, -10.25, 31.944], [-12.249, -9.492, 31.944], [-10.062, -1.16, 31.944], [-20.996, -11.007, 31.944], [-16.258, -3.558, 33.556], [-11.885, -2.801, 33.556], [-7.511, -2.043, 33.556], [-17.352, -7.725, 33.556], [-12.978, -6.967, 33.556], [-18.445, -11.891, 33.556], [-14.072, -11.134, 33.556]]}, "structure_relaxed_by_DFT": {"cell_angstrom": [[-7.654, 2.651, 0.0], [-7.654, -13.257, 0.0], [0.0, 0.0, 39.056]], "elements": ["Ti", "Ti", "Ti", "Ti", "Ti", "Ti", "Ti", "Ti", "Ti", "Ti", "Ti", "Ti", "Ti", "Ti", "Ti", "C", "C", "C", "C", "C", "C", "C", "C", "C", "C", "C", "C", "C", "C", "C", "Ti", "Ti", "Ti", "Ti", "Ti", "Ti", "Ti", "Ti", "Ti", "Ti", "Ti", "Ti", "Ti", "Ti", "Ti", "C", "C", "C", "C", "C", "C", "C", "C", "C", "C", "C", "C", "C", "C", "C", "Ti", "Ti", "Ti", "Ti", "Ti", "Ti", "Ti", "Ti", "Ti", "Ti", "Ti", "Ti", "Ti", "Ti", "Ti", "Si", "Si", "Si", "Si", "Si", "Si", "Si", "Si", "Si", "Si", "Si", "Si", "Si", "Si", "Si", "Ti", "Ti", "Ti", "Ti", "Ti", "Ti", "Ti", "Ti", "Ti", "Ti", "Ti", "Ti", "Ti", "Ti", "Ti", "C", "C", "C", "C", "C", "C", "C", "C", "C", "C", "C", "C", "C", "C", "C", "Ti", "Ti", "Ti", "Ti", "Ti", "Ti", "Ti", "Ti", "Ti", "Ti", "Ti", "Ti", "Ti", "Ti", "Ti", "C", "C", "C", "C", "C", "C", "C", "C", "C", "C", "C", "C", "C", "C", "C", "Ti", "Ti", "Ti", "Ti", "Ti", "Ti", "Ti", "Ti", "Ti", "Ti", "Ti", "Ti", "Ti", "Ti", "Ti", "Si", "Si", "Si", "Si", "Si", "Si", "Si", "Si", "Si", "Si", "Si", "Si", "Si", "Si", "Si", "Bi", "Bi", "Bi", "Bi", "Bi", "Bi", "Bi", "Bi", "Bi", "Bi", "Bi", "Bi", "Bi", "Bi", "Bi", "Bi", "Bi", "Bi", "Bi", "Bi", "Bi", "Bi", "Bi", "Bi", "Bi", "Bi", "Bi", "Bi", "Bi", "Bi", "Bi", "Bi", "Bi", "Bi", "Bi", "Bi", "Bi", "Bi", "Bi", "Bi", "Bi", "Bi"], "positions_angstrom": [[-9.184, -8.837, 5.5], [-12.245, -8.837, 5.5], [-7.653, -11.488, 5.5], [-7.653, -6.186, 5.5], [-10.714, -6.186, 5.5], [-6.122, -8.837, 5.5], [-6.122, -3.534, 5.5], [-9.184, -3.534, 5.5], [-4.591, -6.186, 5.5], [-4.591, -0.883, 5.5], [-7.653, -0.883, 5.5], [-3.06, -3.534, 5.5], [-10.714, -11.488, 5.5], [-6.122, 1.769, 5.5], [-1.53, -0.883, 5.5], [-7.653, -9.721, 6.531], [-10.714, -9.721, 6.531], [-13.776, -9.721, 6.531], [-6.122, -7.069, 6.531], [-9.184, -7.069, 6.531], [-12.245, -7.069, 6.531], [-4.591, -4.418, 6.531], [-7.653, -4.418, 6.531], [-10.714, -4.418, 6.531], [-3.061, -1.767, 6.531], [-6.122, -1.767, 6.531], [-9.184, -1.767, 6.531], [-9.184, -12.372, 6.531], [-4.591, 0.885, 6.531], [-7.653, 0.885, 6.531], [-13.776, -7.953, 7.865], [-9.184, -10.605, 7.865], [-12.245, -10.605, 7.865], [-12.245, -5.302, 7.865], [-7.653, -7.953, 7.865], [-10.715, -7.953, 7.865], [-10.715, -2.651, 7.865], [-6.122, -5.302, 7.865], [-9.184, -5.302, 7.865], [-9.184, 0.001, 7.865], [-4.592, -2.651, 7.865], [-7.653, -2.651, 7.865], [-15.307, -10.605, 7.865], [-3.061, 0.001, 7.865], [-6.122, 0.001, 7.865], [-9.184, -8.837, 9.128], [-12.246, -8.837, 9.128], [-7.653, -11.488, 9.128], [-7.653, -6.186, 9.128], [-10.715, -6.186, 9.128], [-6.123, -8.837, 9.128], [-6.123, -3.534, 9.128], [-9.184, -3.534, 9.128], [-4.592, -6.186, 9.128], [-4.592, -0.883, 9.128], [-7.653, -0.883, 9.128], [-3.061, -3.534, 9.128], [-10.715, -11.488, 9.128], [-6.123, 1.768, 9.128], [-1.53, -0.883, 9.128], [-7.654, -9.721, 10.231], [-10.715, -9.721, 10.231], [-13.777, -9.721, 10.231], [-6.123, -7.07, 10.231], [-9.184, -7.07, 10.231], [-12.246, -7.07, 10.231], [-4.592, -4.418, 10.231], [-7.654, -4.418, 10.231], [-10.715, -4.418, 10.231], [-3.061, -1.767, 10.231], [-6.123, -1.767, 10.231], [-9.184, -1.767, 10.231], [-9.184, -12.372, 10.231], [-4.592, 0.884, 10.231], [-7.654, 0.884, 10.231], [-6.123, -10.605, 12.272], [-9.185, -10.605, 12.272], [-12.246, -10.605, 12.272], [-4.592, -7.954, 12.272], [-7.654, -7.954, 12.272], [-10.715, -7.954, 12.272], [-3.062, -5.303, 12.272], [-6.123, -5.303, 12.272], [-9.185, -5.303, 12.272], [-1.531, -2.651, 12.272], [-4.592, -2.651, 12.272], [-7.654, -2.651, 12.272], [0.0, 0.0, 12.272], [-3.062, 0.0, 12.272], [-6.123, 0.0, 12.272], [-7.658, -9.729, 14.299], [-10.716, -9.728, 14.306], [-13.778, -9.726, 14.3], [-6.124, -7.073, 14.299], [-9.188, -7.074, 14.298], [-12.247, -7.073, 14.3], [-4.593, -4.424, 14.295], [-7.658, -4.424, 14.296], [-10.719, -4.422, 14.304], [-3.063, -1.765, 14.298], [-6.125, -1.768, 14.293], [-9.189, -1.771, 14.297], [-9.189, -12.375, 14.309], [-4.592, 0.884, 14.307], [-7.655, 0.885, 14.299], [-9.19, -8.844, 15.411], [-12.248, -8.844, 15.413], [-7.656, -11.495, 15.417], [-7.657, -6.192, 15.407], [-10.718, -6.19, 15.414], [-6.124, -8.843, 15.408], [-6.126, -3.539, 15.403], [-9.19, -3.54, 15.405], [-4.594, -6.192, 15.409], [-4.593, -0.884, 15.41], [-7.657, -0.886, 15.404], [-3.067, -3.538, 15.404], [-10.716, -11.491, 15.426], [-6.123, 1.765, 15.416], [-1.531, -0.883, 15.413], [-6.125, -10.614, 16.68], [-9.193, -10.617, 16.71], [-12.242, -10.613, 16.703], [-4.59, -7.954, 16.7], [-7.658, -7.966, 16.665], [-10.722, -7.953, 16.686], [-3.068, -5.317, 16.702], [-6.116, -5.312, 16.678], [-9.192, -5.299, 16.686], [-1.539, -2.652, 16.664], [-4.597, -2.65, 16.666], [-7.663, -2.662, 16.674], [0.004, -0.001, 16.691], [-3.064, 0.003, 16.712], [-6.125, -0.009, 16.68], [-7.669, -9.734, 17.953], [-10.717, -9.746, 18.016], [-13.774, -9.727, 17.966], [-6.1, -7.075, 17.969], [-9.199, -7.072, 17.943], [-12.245, -7.066, 17.962], [-4.595, -4.446, 17.97], [-7.667, -4.413, 17.959], [-10.719, -4.399, 18.038], [-3.072, -1.757, 17.954], [-6.134, -1.767, 17.947], [-9.202, -1.797, 17.961], [-9.193, -12.369, 18.042], [-4.575, 0.874, 18.023], [-7.655, 0.868, 17.948], [-9.186, -8.814, 19.06], [-12.24, -8.824, 19.067], [-7.62, -11.497, 19.099], [-7.648, -6.215, 19.001], [-10.71, -6.17, 19.098], [-6.159, -8.855, 19.045], [-6.11, -3.532, 19.029], [-9.164, -3.54, 19.126], [-4.617, -6.184, 19.151], [-4.624, -0.916, 19.092], [-7.699, -0.907, 19.038], [-3.072, -3.515, 19.02], [-10.733, -11.496, 19.169], [-6.128, 1.736, 19.067], [-1.506, -0.913, 19.061], [-6.013, -10.647, 21.154], [-8.573, -10.19, 21.196], [-12.616, -10.348, 21.146], [-4.776, -8.437, 21.175], [-7.643, -7.914, 21.106], [-10.794, -7.696, 21.211], [-2.844, -4.804, 21.221], [-6.594, -5.055, 21.06], [-8.976, -5.801, 21.211], [-1.565, -2.654, 21.124], [-4.541, -2.734, 21.147], [-7.091, -2.496, 21.194], [-7.394, -13.301, 21.208], [-3.041, -0.649, 21.161], [-6.628, 0.045, 21.175], [-12.522, -3.553, 22.886], [-8.722, -3.528, 23.256], [-12.053, 0.245, 23.953], [-14.436, -8.2, 23.858], [-17.56, -5.226, 23.811], [-15.194, -12.303, 23.745], [-18.291, -8.98, 22.723], [-14.144, -5.375, 24.974], [-10.963, -5.374, 25.263], [-14.06, -1.6, 25.303], [-16.601, -10.008, 25.433], [-12.083, -9.341, 25.466], [-9.512, -1.039, 25.154], [-19.993, -9.87, 25.183], [-16.244, -3.525, 27.752], [-11.87, -2.767, 27.752], [-7.496, -2.01, 27.752], [-17.337, -7.691, 27.752], [-12.964, -6.934, 27.752], [-18.43, -11.858, 27.752], [-14.057, -11.1, 27.752], [-13.692, -4.409, 29.365], [-9.319, -3.651, 29.365], [-12.599, -0.242, 29.365], [-14.786, -8.575, 29.365], [-18.066, -5.166, 29.365], [-15.879, -12.742, 29.365], [-19.159, -9.333, 29.365], [-15.515, -6.05, 31.763], [-11.141, -5.292, 31.763], [-14.421, -1.884, 31.763], [-16.608, -10.216, 31.763], [-12.234, -9.459, 31.763], [-10.048, -1.126, 31.763], [-20.982, -10.974, 31.763], [-16.244, -3.525, 33.376], [-11.87, -2.767, 33.376], [-7.496, -2.01, 33.376], [-17.337, -7.691, 33.376], [-12.964, -6.934, 33.376], [-18.43, -11.858, 33.376], [-14.057, -11.1, 33.376]]}, "work_of_adhesion_is_capped": "The calculated work to part is larger than the metal's own work of cohesion, so the work of adhesion is the latter. The work to part is the interface's, and a margin of under about 0.1 J/m² doesn't settle which would break first.", "run_times": ["search of a film's placings with PET-MAD (222 atoms): 199 s on 16 vCPUs (AMD EPYC).", "r²SCAN+rVV10 relaxation of a slab (222 atoms): 650 s on 60 vCPUs (AMD EPYC).", "r²SCAN+rVV10 relaxation of a slab, 4 runs (42 to 180 atoms): 38 to 3,578 s each on 16 vCPUs (AMD EPYC)."]}